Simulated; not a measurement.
{"formula": "Ca2AgF6", "space_group": "P-1", "property": "magnetic ground state among collinear orders", "method": {"name": "r²SCAN", "program": "dft", "known_error": "On insulators without a U in our tests, it told rightly whether a magnet has a net moment or is an antiferromagnet in 124 of 135, missed measured ordered moments by 0.4 μB on average, and gave an order to 9 of 22 that really have none. Its competing phases and elements may have used one too. Put on one zero, their energies agreed within 0.13 meV per atom in nine of ten, but about one magnetic run in fifty ended in another state."}, "notes": ["The moments are spins alone, and a site's is that within a sphere whose radius is about 0.4 of its atom's shortest bond.", "A label such as F3 counts that element's sites, in the structure's order."], "caution": "Some of these results are doubtful; see the notes after them.", "values": {"magnetic_order": "ferromagnetic", "kind_of_order_is_decided_in_this_method": true, "net_moment_μB_per_formula_unit": 1.0, "magnetisation_T": 0.095, "site_moments_μB": {"Ag": 0.59, "F3": 0.1, "F2": 0.09}, "list_of_orders_from_another_structure_or_filling": [{"order": "parallel spins", "energy_meV_per_magnetic_atom": 0}, {"order": "spins opposed in none of the Ag–Ag pairs at 3.90 Å, none at 5.45 Å and 2/3 at 6.70 Å", "energy_meV_per_magnetic_atom": 2.3}, {"order": "spins opposed in none of the Ag–Ag pairs at 3.90 Å, all at 5.45 Å and 2/3 at 6.70 Å", "energy_meV_per_magnetic_atom": 10.5}, {"order": "spins opposed in half of the Ag–Ag pairs at 3.90 Å, all at 5.45 Å and half at 6.70 Å", "energy_meV_per_magnetic_atom": 19.2}, {"order": "spins opposed in all of the Ag–Ag pairs at 3.90 Å, all at 5.45 Å and 1/3 at 6.70 Å", "energy_meV_per_magnetic_atom": 33}]}, "structure": {"cell": {"a": 3.901, "b": 5.453, "c": 6.442, "alpha": 108.82, "beta": 106.23, "gamma": 94.37}, "sites": [["Ag", "1a", 0, 0, 0], ["Ca", "2i", 0.3256, 0.3341, 0.6652], ["F", "2i", 0.1615, 0.4628, 0.3456], ["F", "2i", 0.1889, 0.9513, 0.3291], ["F", "2i", 0.4539, 0.2563, 0.0134]], "relaxed_in": "r²SCAN", "starting_structure": "a calculated one from the Alexandria database"}, "ground_state": {"method": "r²SCAN", "program": "dft", "energy_above_hull_meV_per_atom": 39}, "notes_on_the_results": {"notes": ["By their coarse meshes of k-points, the list's energies can be several meV off.", "The runs in the list of orders had another structure, spin state or filling of the orbitals than the ground state, so their energies don't measure the coupling of its spins.", "The crystal's relaxation began in space group Immm with 9 atoms in the primitive cell, and didn't keep that symmetry.", "This is the lowest state found from 14 collinear starts. The list's distances and energies, per Ag, are from rougher runs with fewer k-points, on one structure from earlier in the search, far from the final one. With the two compared states relaxed and with the full k-points, the best other state (spins opposed in half of the pairs at 3.90 Å, all at 5.45 Å and half at 6.70 Å) lies 0.7 meV per Ag higher. The list leaves out further states, from +70 up. In the list, the states at 0, +2.3, +10.5 and +33 are metals.", "Parallel spins gain 343 meV per Ag by a distortion that changes the crystal's symmetry, to which an opposed order led, and the comparison allows for that.", "Without a U, the gap in r²SCAN of a compound with moments on an open d shell can be several times too narrow."]}}